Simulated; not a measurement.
{"formula": "Zr2CuGa3", "space_group": "P6_3/mmc", "property": "optical response and colour of a metal", "method": {"name": "r²SCAN", "program": "dft", "known_error": "In our tests on 21 metals, its reflectance near 633 nm missed the measured one by 4 percentage points in the median, but by 19 to 28 in copper, TiN and AuAl₂, and in an earlier test by 38 in VN."}, "notes": ["The spectrum is that of independent particles, without local fields or spin–orbit coupling. The free electrons' damping isn't calculated, but taken as 0.1 eV. The transitions between bands are smeared by 0.1 eV, and their lifetimes, which would smooth peaks and dips, are left out.", "A reflectance is a flat surface's at normal incidence, and the colour is that of its mirror reflection in daylight. They and ε are means over polarisations. The film is free-standing and has that mean ε, and the sunlight is AM1.5G. The sphere is far smaller than the wavelength, and a value for a range is a mean over photon energy.", "These are the figures of the magnetic order that is given, and can change much with that order. The plasma energy and colour can be far off if the moments are false.", "The lowest plasmon is taken as the first energy at which ε₁ rises through zero with an ε₂ under 2, or under 5 if that zero is sharp. The strongest peak of energy loss can lie far higher. Over 8 eV ε₁ often grazes zero, so the plasmon can be many eV wide, and another zero could have counted. Its energy hasn't been tested against measurement."], "caution": "The crystal's structure or ground state is in some doubt; see the notes after the results.", "structure": {"cell": {"a": 5.272, "c": 8.198}, "sites": [["Zr", "4f", "1/3", "2/3", 0.0684], ["Cu", "2a", 0, 0, 0], ["Ga", "6h", 0.8303, 0.6606, 0.25]], "relaxed_in": "r²SCAN", "starting_structure": "a calculated one from the Alexandria database"}, "values": {"unscreened_plasma_energy_of_free_electrons_eV": 3.15, "least_unscreened_plasma_energy_over_polarisations_eV": 2.87, "polarisation_of_plasmon_and_onset": "along c", "lowest_plasmon_eV": 16.33, "interband_onset_eV": null, "reflectance_percent": {"450 nm": 48, "550 nm": 52, "633 nm": 52, "650 nm": 51}, "permittivity_at_633_nm": {"ε1": 8.8, "ε2": 23}, "interband_ε2": {"0.5 eV": 46, "0.75 eV": 37, "1 eV": 38, "1.25 eV": 29, "1.5 eV": 21, "2 eV": 23, "3 eV": 17, "5 eV": 13}, "colour_CIELAB": {"L*": 77, "a*": 0, "b*": 3, "C*": 3}, "sunlight_absorbed_by_an_opaque_piece_percent": 46, "daylight_through_a_10_nm_film_percent": 20, "width_of_hyperbolic_range_eV": 0.0, "absorption_of_a_small_sphere_in_water_um2_per_um3": {"400 to 700 nm": 12, "700 to 1350 nm": 5.0}, "mean_interband_ε2_from_800_to_2500_nm": 34}, "ground_state": {"method": "r²SCAN", "program": "dft", "energy_above_hull_meV_per_atom": 52, "magnetic_order": "ferromagnetic", "kind_of_order_is_decided_in_this_method": false}, "notes_on_the_results": {"notes": ["The free electrons' plasma energy is 3.15 eV (2.9 across c and 3.6 along c). The plasmon is given for light polarised along c, where the crystal conducts best. That polarisation's ε₁ first rises through zero at 0.59 eV, but with an ε₂ of 37 that is too damped to count as a plasmon. The lowest zero that is sharp, or has little loss, is the plasmon at 16.33 eV.", "Up to 8 eV, the mean ε₂ of the transitions between bands has a local peak of 18 at 3.8 eV. For light polarised along c, the ε₂ of the transitions between bands is already over 1 at 0.3 eV, the lowest energy that is looked at, so no onset is given. A clear window, in which it stays under 1 just above the plasmon, is looked for only where the plasmon lies under 5 eV.", "The absorption of a small sphere of it in water has no strong, clear peak between 0.5 and 5 eV, but rises to 42 μm² per μm³ by 5 eV. The sphere's plasmon needs ε₁ near −3.5 and a small ε₂.", "From 1.07 eV to 1.59 eV, ε₁ is negative for one polarisation and positive for another, and that is the widest of several such stretches. But to count as hyperbolic it has to be larger in size than ε₂ in both, and no such range is 0.05 eV wide. Within that stretch it comes nearest at 1.21 eV, where ε is 5.7 + 30i across c and −6.6 + 35i along c.", "The remaining notes are on the crystal's structure and ground state.", "The crystal lies 52 meV per atom above another structure of this formula, one from the Materials Project in space group Cm.", "The magnetic order is undecided, since the lowest states are too close to rank with confidence. DFT often gives a metal weak moments that the real one lacks, so this one's may not be real."]}, "run_times": {"this_property": ["r²SCAN single point with independent-particle optics (12 atoms, 600 k-points, 164 bands, k·p interpolation between the k-points, spin-polarised): 1.7 min on 16 vCPUs (Intel Xeon)."]}}